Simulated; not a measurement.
{"formula": "Mg2Cu3Zn", "space_group": "R-3m", "property": "orbital make-up of the electronic states", "method": {"name": "r²SCAN, with Löwdin's projections of the states", "program": "our DFT code", "known_error": "In our tests on 61 crystals, our DFT code and VASP agreed within 0.05 eV on a centre and 1 point on a share nine times in ten, but another choice of orbitals often changes a share by 10 to 60% of itself, and typically moves a centre by 0.1 eV, or by 0.3 for an early metal's d and 0.7 for a metal's p."}, "notes": ["Our DFT code projects the states on free atoms' orbitals, made orthogonal by Löwdin's method, and our own script averages over energy, so counts and shares are approximate.", "A shell's centre is the mean energy of the middle 80% of its filled states, over all its element's atoms, and its marks are the means around their 10% and 90% points. Its count includes its share of the bonds, so a formally empty shell has one too.", "In our tests against measurement (in arXiv:1505.05245 and arXiv:2007.11150), r²SCAN put the d states of Zn and Cd 1.6 to 3.2 eV too high.", "Energies are from the Fermi level, and states are counted down to −12 eV, or −17 for Zn 3d. A shell may have gaps between its marks, so its centre is a mean and needn't be a level. Weight in a distant band can pull a mark far out, and the centre too.", "Densities of states are of both spins, and are converged to about 5%, except beside narrow peaks and in dips. Those at the Fermi level are averaged over about 0.1 eV, so beside a steep edge they take in its tail."], "caution": "Some of these results are doubtful; see the notes after them.", "values": {"filled_shells": {"Cu 3d": {"electrons_per_atom": 9.8, "centre_eV": -3.19, "lower_mark_eV": -4.2, "upper_mark_eV": -2.3}, "Zn 3d": {"electrons_per_atom": 10.0, "centre_eV": -7.57, "lower_mark_eV": -7.7, "upper_mark_eV": -7.3}}, "states_at_the_fermi_level_per_eV_per_atom": 0.36, "mean_states_per_eV_per_atom_in_ranges_from_the_fermi_level": {"−1.5 to 0 eV": 0.35, "−0.3 to 0 eV": 0.38, "0 to 0.3 eV": 0.37, "0 to 1.5 eV": 0.24}, "shares_at_the_fermi_level_percent": {"Cu 3d": 12, "the rest": 88}, "states_at_the_fermi_level_per_eV_per_atom_of_its_element": {"Cu 3d": 0.086, "Zn 3d": 0.008}}, "structure": {"cell": {"a": 5.002, "c": 11.985}, "sites": [["Mg", "6c", 0, 0, 0.3759], ["Cu", "9d", 0.5, 0, 0.5], ["Zn", "3a", 0, 0, 0]], "relaxed_in": "r²SCAN", "starting_structure": "a calculated one from the Alexandria database"}, "ground_state": {"method": "r²SCAN", "program": "our DFT code", "energy_above_hull_meV_per_atom": 0, "magnetic_order": "none"}, "notes_on_the_results": {"notes": ["Within 1.5 eV of the Fermi level the density of states, per eV and atom and averaged over about 0.1 eV, is highest (0.43) at −0.35 eV. Within 1.5 eV of the Fermi level it is lowest (0.15) at +0.80 eV.", "The rest of the states lies in shells that aren't named, such as most elements' outer s, or in no orbital, as between the atoms. At the Fermi level it is so large that the named shells are a poor description. Most metals' empty p shells aren't projected on, so their neighbours' counts and shares take in part of that weight."]}, "run_times": {"this_property": ["Our DFT code, r²SCAN single point with density of states (6 atoms, 9×9×9 k-mesh, 16×16×16 k-mesh for the density of states): 10 s on 16 vCPUs (AMD EPYC)."]}}